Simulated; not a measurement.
{"formula": "KAl3(SO4)2(OH)6", "space_group": "R-3m", "property": "the elastic constants, and the bulk, shear and Young's moduli", "method": {"name": "small strains, starting from the crystal as relaxed in r²SCAN", "program": "our DFT code", "run_in": "r²SCAN", "as_run": ["Our DFT code strained the relaxed crystal, in r²SCAN."], "by_quantity": ["bulk modulus: r²SCAN, Hill's mean"], "in_general": "The cell is strained slightly along each independent direction, its atoms are relaxed, and the elastic constants are read from the stresses, in the ground state's own method and magnetic order. The moduli are Hill's means for a dense polycrystal at 0 K. They say how a perfect crystal gives at first, and nothing of when it yields or breaks. Our DFT code, VASP or ABINIT gives the forces and stresses, and our own scripts fit the constants to them. Outside our DFT code they also relax the atoms, and they correct VASP's stress for its cutoff."}, "notes": ["Our DFT code strained the relaxed crystal, in r²SCAN."], "values": {"bulk_modulus_in_GPa": 64, "shear_modulus_in_GPa": 52, "Young's_modulus_in_GPa": 123}, "structure": {"cell": {"a": 6.993, "c": 17.244}, "sites": [["K", "3a", 0, 0, 0], ["Al", "9d", 0.5, 0, 0.5], ["H", "18h", 0.1372, 0.8628, 0.5537], ["S", "6c", 0, 0, 0.3035], ["O", "6c", 0, 0, 0.388], ["O", "18h", 0.1153, 0.8847, 0.726], ["O", "18h", 0.1261, 0.8739, 0.1403]], "relaxed_in": "r²SCAN", "starting_structure": "a measured one from the Crystallography Open Database"}, "notes_on_the_results": {"notes": ["Elastic constants in GPa (atoms relaxed under strains of about 1%, x along a and y in the plane of a and b): C₁₁ = 191, C₁₂ = 49.4, C₁₃ = 25.4, C₃₃ = 69.7, C₄₄ = 44.2, C₁₄ = 4.5.", "A polycrystal, by Hill's mean: bulk modulus 64.1 GPa, shear modulus 52.2 GPa, Young's modulus 123 GPa, Poisson's ratio 0.18."]}, "run_times": {"this_calculation": ["Our DFT code, r²SCAN relaxation in a fixed cell for the elastic constants, 5 runs (26 atoms, 108 k-points): from 9 s (2 steps) to 41 s (6 steps) on 16 vCPUs, summing to 98 s."]}}